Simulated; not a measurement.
{"film": "amorphous In–Mg oxide (In:Mg = 5:1)", "defect": "a proton", "series": "Protons in whole cells of amorphous oxides, from film to film", "method": "Plane-wave PAW DFT in our DFT code, at the one k-point (¼, ¼, ¼) and at the film's own fixed lattice. r²SCAN found the structures, with the middle of a smooth cutoff at 330 eV in the searches and then at 540 eV. HSE06, DD-PBE0 and HISS are single points at those structures, at 510 eV. DD-PBE0 has 1/ε∞ = 0.254 of exact exchange, by the film's calculated ε∞, and HISS is a double range-separated hybrid. An even number of electrons was relaxed without spin, and then tested for a lower magnetic state in r²SCAN, but not in the hybrids. \"HSE06, relaxed\" has each structure converged again in HSE06. The search alone was at the k-point (½, ½, ½). A site is named by the metals about its O in the perfect film. The proton was relaxed from three starts on every O, and from more on the lower ones, with no anneal of the film. The hydride was relaxed in holes throughout the cell, and again about the lowest. A minimum or a hop wasn't kept if its atoms that move over 0.5 Å are 20 or more, and form a chain across the cell, and so join their own images. A glass can relax for good when it's disturbed. So at low or limiting minima the defect was undone and the film relaxed, and any gain of over 0.05 eV was added back there, and at each minimum that is nearer to that film than to the first. That test can miss a gain, so a low site may still owe some of its depth to one. It can also find a gain that a form hadn't taken, which puts that form too high. At −1, H was also searched throughout the cell as a hydroxyl beside two electrons that metals trap, mostly by drawing two metals together as the O between them made way, or by making room for a lone pair on any Sn, Sb or Ge. That search was at (¼, ¼, ¼), and passed over any form whose undoing left the glass itself lower. Each such form has its own correction for images. It had no hops, so how fast it arises is unknown. Hops between those minima were then tried in rounds, the likeliest to carry the flow first, by nudged elastic bands or from guessed saddles, and each saddle was converged and relaxed down both sides. It gets the lesser of their gains, and lies no lower than either. A converged elastic band also joins its own ends, at its top, and a low one that failed to was run longer, with twice the images. A band can step over a narrow saddle or a gain, or pass through a minimum or a hop that spans the cell, and so may join its ends too low. The search paired only minima whose O lie within 3.5 Å in the perfect film, and tried at most two hops between two O. But the film can shift two O together, so a last stage also allowed pairs whose O lie further apart, and any hop that was guessed to be low. It tried those that were likely to lower the way across, in up to six rounds. The long-range barrier is the top of the lowest way that was found from a site to its own periodic image, over the cell's lowest site, without the zero-point energy. The diffusivity D is that of one defect in equilibrium on the whole periodic network, as the mean of three axes. The search aims at the lowest way in any direction, so D is often that of one channel, which repeats from cell to cell. Rates are from harmonic transition-state theory with quantum modes and no thermal expansion, times Skodje and Truhlar's tunnelling factor for a parabolic barrier. A prefactor is one saddle's rate divided by exp(−barrier/kT), so it includes the zero-point energy, which the barrier leaves out. Every method's rate has r²SCAN's prefactor, in which any other mode within 15 cm⁻¹ of zero counts as 15. The modes are the whole cell's, at the search's settings. A site's share of the time includes its vibrations' free energy, and a rate from the lowest site counts only for that site's share. Only the sites and saddles that matter most were converged at 540 eV, and have their own hybrids and modes. The rest keep the search's energies, moved as those moved on average, though a hybrid can reorder them by a few tenths of an eV. A step's free energy is never taken as lower than that of either end. Where unconverged minima more than halved D in that way, the weightiest were converged too. A missed hop would make D too low, and a missed deeper site too high. A real film also has rarer and deeper sites than one cell, and other defects that trap, so fewer defects should move more slowly there. A formation energy has the Fermi level at the same method's conduction edge, with the atoms at rest, counts O from ½O₂ and H from ½H₂, and has Kumagai and Oba's correction for a charge's images, as the mean over the cell's converged structures at that charge. The level is the Fermi level at which the lowest forms that were found at the two charges tie, wherever they lie in the cell. It's counted from that edge, so one in the gap is negative. D at the edge is for the Fermi level at the conduction edge, if the proton freely becomes the cell's lowest hydride or, where that was searched, its lowest hydroxyl beside two trapped electrons, which are assumed not to move. It counts H's own three modes in each. A hydride can in fact hop, which may raise it by several decades where the (+1/−1) level is in the gap, while a lower form at −1 would lower it. A metal counts as bonded to O and to H within 2.65 and 2.45 Å for In and 2.65 and 2.45 Å for Mg. A bond to O is broken or made if it passes that by 0.15 Å on both sides.", "film's_making": "The film is modelled by 6 cubic and periodic cells of 145 atoms, with no surface and no hydrogen of their own. They're fully oxidised (In at +3, Mg at +2), so no cation dopes them, and they have no carriers. A learned potential cooled each from a melt, at 30 K/ps from 1,900 to 700 K, at no pressure. Its cations began mixed at random, and cells so small can't show whether they would separate. 2 more of this film's cells were dropped for beginning to crystallise. r²SCAN relaxed the cells to zero pressure, though a cube keeps a shear stress, mostly of 1 to 2 GPa, and aged them: it put a vacancy (neutral, and +2) or a proton at each O, or a hydride beside each metal atom, relaxed, undid that and relaxed again, and kept forms that were over 0.04 eV lower with no O–O or metal–metal bond. A wider search can still find lower ones. A sputtered or ALD film isn't made so, and its structure may differ.", "known_errors": "The following tests are of the same methods in amorphous In–Ga–Zn oxides, and not in this film. In six cells of different compositions, r²SCAN's search went on with more starts at every O and about 70% more hops, but within its limits on which minima it pairs. That moved the barrier by at most 0.04 eV (3%), and D at 300 °C by at most 0.4 of a decade. An anneal by a learned potential, of 32 ps at up to 900 K, then led to a deeper site in two, by 0.12 and 0.18 eV (9 and 15% of the barrier, and about a decade in D), or in all six, by up to 0.5, if changes that span the cell count. In 14 cells the lowest site and the two weightiest saddles were converged again in a cell eight times as large, in r²SCAN at the lower cutoff and with no new search. The heights of 27 saddles moved by 0.12 eV (root mean square; 9% of the mean barrier), and by up to 0.3, while 1 didn't converge. None of those cells was of lowered density. Some of a site's depth in a hybrid may be a gain of the film's that r²SCAN lacks. The remaining tests were of single hops in such films. At the full cutoff and with opposite finite differences, 12 hops' r²SCAN prefactors moved by 0.08 of a decade (root mean square; 20%), but the harmonic approximation itself wasn't tested. At the same structures, 31 r²SCAN barriers differed in VASP by 0.05 eV (root mean square; 6%). Against the RPA at the same structures, 36 barriers of defects with H were on average 12% lower in r²SCAN, and 7 to 8% in HSE06 and DD-PBE0, while HISS's scattered by 12%. For 24 of bare vacancies, the root mean square difference was 5% in HSE06 and DD-PBE0, 10% in r²SCAN and 14% in HISS.", "lab_check": "Nothing that this method gives for defects in this film has been checked against measurements. Against six measured amorphous oxides with Sn or Mg, HSE06's gaps were on average 31% too narrow, and HISS's and DD-PBE0's 12 and 15% off (root mean squares). What follows is of the same method in oxides of In, Ga and Zn alone. For H⁺ in crystalline In₂O₃, HSE06's diffusivity at 450 °C was 6 times the measured one, within our bar of 30 times, but its activation energy was 44% (0.21 eV) too high, which misses our bar of 25%. In amorphous InGaZnO₄, HSE06's diffusivity (a geometric mean of eight cells) was off from four measured ones by a factor of 12 (from the logarithms' root mean square), within the bar of 30, being about 12 times too low at 100 °C and 19 times too high at 400. Its activation energy was 54% (0.44 eV) over the slope through those four, which misses the bar of 25%, and the other methods' were 46 to 68% over. The search was widened after the first comparison, in which HSE06 had a factor of 14 and 61%. The four are from one study, by way of a later paper's figure, of films rich in H whose ratio we took to be 1:1:1, and don't lie on one line: deuterium's slope up to 200 °C is 0.89 eV, and H's from 300 °C is 1.29. In crystalline ZnO, where we set no bar as measured slopes disagree, HSE06's diffusivity at 300 °C was about 85 times two measured ones, which traps may lower. Models of films' anneals and transistors' drift that were built on like calculations have missed their tests against measurements.", "cell": {"name": "cell 5", "atoms": "In50 Mg10 O85", "side_Å": 12.32, "film's_density_g/cm³": 6.47, "defects_per_cm³": "5e+20"}, "search": "387 relaxations and 362 tried hops (2 of them in the last stage) gave 340 minima and 253 saddles that were kept. Of those, 8 sites and 13 tops were converged at 540 eV and kept, which in r²SCAN at 300 °C have 79% of the defect's time and 80% of the resistance. The main ones are given.", "lowest_sites": [{"site": "O 103 (In2Mg2)", "hydrogen": [{"nearest_O_Å": 0.978, "next_O_Å": 1.9, "between_those_O_Å": 2.84, "nearest_O's_metals": "Mg at 2.12 Å (5 O), In at 2.24 Å (6 O), In at 2.29 Å (6 O)", "Bader_charge_e": 0.58}], "film's_change": {"furthest_move": "Mg by 1.28 Å", "move_over_0.5_Å": "1 Mg, 3 O and 1 In", "bonds_broken": "3 In–O and 3 Mg–O", "bonds_made": "3 In–O and 2 Mg–O"}, "over_the_lowest_eV": {"r²SCAN": 0.0, "HSE06": 0.0, "DD-PBE0": 0.0, "HISS": 0.0, "HSE06, relaxed": 0.0}, "share_of_the_defect's_time_in_r²SCAN": {"100 °C": "16%", "400 °C": "15%"}}, {"site": "O 103 (In2Mg2)", "hydrogen": [{"nearest_O_Å": 0.977, "next_O_Å": 1.98, "between_those_O_Å": 2.91, "nearest_O's_metals": "Mg at 2.12 Å (5 O), In at 2.23 Å (5 O), In at 2.34 Å (6 O)", "Bader_charge_e": 0.58}], "film's_change": {"furthest_move": "Mg by 1.27 Å", "move_over_0.5_Å": "1 Mg, 2 O and 1 In", "bonds_broken": "3 In–O and 3 Mg–O", "bonds_made": "3 In–O and 2 Mg–O"}, "over_the_lowest_eV": {"r²SCAN": 0.0, "HSE06": 0.03, "DD-PBE0": 0.03, "HISS": 0.07, "HSE06, relaxed": 0.04}, "share_of_the_defect's_time_in_r²SCAN": {"100 °C": "28%", "400 °C": "24%"}}, {"site": "O 70 (In3)", "hydrogen": [{"nearest_O_Å": 0.977, "next_O_Å": 2.32, "between_those_O_Å": 3.22, "nearest_O's_metals": "In at 2.28 Å (6 O), In at 2.29 Å (6 O), In at 2.34 Å (6 O)", "Bader_charge_e": 0.59}], "film's_change": {"furthest_move": "O by 0.28 Å"}, "over_the_lowest_eV": {"r²SCAN": 0.01, "HSE06": 0.18, "DD-PBE0": 0.18, "HISS": 0.33, "HSE06, relaxed": 0.19}, "share_of_the_defect's_time_in_r²SCAN": {"100 °C": "29%", "400 °C": "17%"}}], "lowest_way_across_in_r²SCAN": {"steps": 22, "sites": "O 90 (In3Mg), O 77 (In4), O 115 (In4), O 120 (In4), O 70 (In3), O 143 (In2Mg2), O 90 (In3Mg), O 116 (In3Mg), O 90 (In3Mg)"}, "limiting_steps": [{"step": "the proton turns on its O", "top": "a shallow minimum, from which the path falls with no saddle", "sites": ["In3Mg"], "H_moves_Å": 2.05, "film's_change": {"furthest_move": "O by 0.33 Å"}, "hydrogen": [{"nearest_O_Å": 0.979, "next_O_Å": 1.84, "between_those_O_Å": 2.7, "nearest_O's_metals": "In at 2.10 Å (6 O), In at 2.14 Å (6 O)", "Bader_charge_e": 0.58}], "atoms_within_3.5_Å_of_the_moving_H_xyz": "H 0.00 0.00 0.00; O 0.26 -0.11 -0.94; O -0.33 1.20 1.36; In -0.20 1.98 -0.99; O -0.89 -1.99 0.96; In -0.26 -2.14 -1.09; In -0.12 -0.74 2.43; O 1.92 -0.92 1.76; O -2.24 1.55 -0.70; O 2.02 2.09 -0.63; In 2.92 0.60 0.75; O -2.63 -0.19 2.10; O -2.47 -1.85 -1.42; In -2.48 1.86 1.40; In -3.09 -1.54 0.55", "over_the_lowest_site_eV": {"r²SCAN": 0.94, "HSE06": 0.97, "DD-PBE0": 0.97, "HISS": 1.01, "HSE06, relaxed": 0.96}, "share_of_the_network's_resistance_in_r²SCAN": {"100 °C": "46%", "400 °C": "25%"}}, {"step": "the proton moves to another O", "top": "a shallow minimum, from which the path falls with no saddle", "sites": ["In3Mg", "In3Mg"], "H_moves_Å": 2.49, "film's_change": {"furthest_move": "O by 1.33 Å", "move_over_0.5_Å": "5 O", "bonds_broken": "4 In–O and 1 Mg–O", "bonds_made": "4 In–O"}, "hydrogen": [{"nearest_O_Å": 0.979, "next_O_Å": 1.84, "between_those_O_Å": 2.7, "nearest_O's_metals": "In at 2.10 Å (6 O), In at 2.14 Å (6 O)", "Bader_charge_e": 0.58}], "atoms_within_3.5_Å_of_the_moving_H_xyz": "H 0.00 0.00 0.00; O 0.26 -0.11 -0.94; O -0.33 1.20 1.36; In -0.20 1.98 -0.99; O -0.89 -1.99 0.96; In -0.26 -2.14 -1.09; In -0.12 -0.74 2.43; O 1.92 -0.92 1.77; O -2.24 1.55 -0.70; O 2.02 2.09 -0.63; In 2.92 0.60 0.75; O -2.63 -0.19 2.10; O -2.47 -1.85 -1.42; In -2.48 1.86 1.40; In -3.09 -1.54 0.55", "over_the_lowest_site_eV": {"r²SCAN": 0.94, "HSE06": 0.97, "DD-PBE0": 0.97, "HISS": 1.01, "HSE06, relaxed": 0.96}, "share_of_the_network's_resistance_in_r²SCAN": {"100 °C": "32%", "400 °C": "18%"}, "sets_the_barrier_in": ["r²SCAN"]}, {"step": "the film rearranges about the defect", "top": "a saddle", "sites": ["In3Mg"], "H_moves_Å": 0.16, "film's_change": {"furthest_move": "O by 0.60 Å", "move_over_0.5_Å": "1 O", "bonds_broken": "1 In–O", "bonds_made": "1 In–O"}, "hydrogen": [{"nearest_O_Å": 0.984, "next_O_Å": 1.89, "between_those_O_Å": 2.62, "nearest_O's_metals": "In at 2.10 Å (6 O), In at 2.18 Å (6 O), In at 2.18 Å (6 O)", "Bader_charge_e": 0.61}], "atoms_within_3.5_Å_of_the_moving_H_xyz": "H 0.00 0.00 0.00; O 0.97 0.07 -0.15; O -1.08 -1.55 -0.03; O -0.94 1.78 0.91; In 1.27 -1.95 0.35; In 1.13 2.12 0.58; Mg -2.19 -0.46 -1.20; In 1.19 0.13 -2.31; O -0.95 0.75 -2.31; In -1.68 -1.18 1.98; O 0.52 -1.67 2.33; O 1.41 2.35 -1.73; O 1.09 1.49 2.76", "imaginary_wavenumber_cm⁻¹": 102, "over_the_lowest_site_eV": {"r²SCAN": 0.73, "HSE06": 0.93, "DD-PBE0": 0.94, "HISS": 1.13, "HSE06, relaxed": 0.94}, "prefactor_from_r²SCAN's_lowest_site_THz": {"100 °C": 22.0, "200 °C": 16.0, "300 °C": 14.0, "400 °C": 12.0}, "share_of_the_network's_resistance_in_r²SCAN": {"100 °C": "1%", "400 °C": "11%"}}, {"step": "the proton turns on its O", "top": "a saddle", "sites": ["In3Mg"], "H_moves_Å": 1.77, "film's_change": {"furthest_move": "O by 0.74 Å", "move_over_0.5_Å": "1 O"}, "hydrogen": [{"nearest_O_Å": 0.975, "next_O_Å": 2.01, "between_those_O_Å": 2.77, "nearest_O's_metals": "In at 2.12 Å (6 O), In at 2.14 Å (6 O), In at 2.52 Å (6 O)", "Bader_charge_e": 0.57}], "atoms_within_3.5_Å_of_the_moving_H_xyz": "H 0.00 0.00 0.00; O 0.51 -0.05 -0.83; O 0.06 1.28 1.55; In 0.22 2.07 -0.79; O -0.47 -1.92 1.12; In 0.16 -2.14 -0.93; O -1.82 1.63 -0.50; In 0.29 -0.67 2.59; O -2.06 -1.81 -1.24; In -2.68 -1.49 0.72; O 2.34 -0.86 1.96; O -2.23 -0.14 2.27; O 2.41 2.14 -0.44; In -2.09 1.93 1.60; In 0.37 -0.02 -3.35", "imaginary_wavenumber_cm⁻¹": 144, "over_the_lowest_site_eV": {"r²SCAN": 0.95, "HSE06": 0.99, "DD-PBE0": 0.99, "HISS": 1.03, "HSE06, relaxed": 0.99}, "prefactor_from_r²SCAN's_lowest_site_THz": {"100 °C": 9.2, "200 °C": 8.2, "300 °C": 7.8, "400 °C": 7.6}, "share_of_the_network's_resistance_in_r²SCAN": {"100 °C": "6%", "400 °C": "4%"}, "sets_the_barrier_in": ["HSE06", "DD-PBE0", "HSE06, relaxed"]}, {"step": "the proton turns on its O", "top": "a saddle", "sites": ["In3Mg"], "H_moves_Å": 1.56, "film's_change": {"furthest_move": "O by 1.04 Å", "move_over_0.5_Å": "2 O", "bonds_broken": "1 In–O"}, "hydrogen": [{"nearest_O_Å": 0.978, "next_O_Å": 1.95, "between_those_O_Å": 2.74, "nearest_O's_metals": "In at 2.11 Å (6 O), In at 2.15 Å (6 O), In at 2.50 Å (6 O)", "Bader_charge_e": 0.58}], "atoms_within_3.5_Å_of_the_moving_H_xyz": "H 0.00 0.00 0.00; O 0.41 -0.05 -0.89; O -0.04 1.29 1.47; In 0.12 2.08 -0.78; O -0.55 -1.90 1.13; In 0.08 -2.14 -0.93; O -1.97 1.52 -0.58; In 0.20 -0.63 2.59; O -2.10 -1.71 -1.20; O 2.25 -0.81 1.99; O 2.32 2.15 -0.38; Mg -2.62 0.03 -1.88; In -2.76 -1.50 0.80; O -2.30 -0.10 2.34; In -2.16 1.94 1.61; In 0.31 -0.10 -3.39", "imaginary_wavenumber_cm⁻¹": 44, "over_the_lowest_site_eV": {"r²SCAN": 1.07, "HSE06": 1.11, "DD-PBE0": 1.11, "HISS": 1.14}, "prefactor_from_r²SCAN's_lowest_site_THz": {"100 °C": 12.0, "200 °C": 11.0, "300 °C": 10.0, "400 °C": 9.6}, "share_of_the_network's_resistance_in_r²SCAN": {"100 °C": "0%", "400 °C": "1%"}, "sets_the_barrier_in": ["HISS"], "notes": ["Here, a run in relaxed HSE06 failed."]}], "long-range_barrier_eV": {"r²SCAN": 0.94, "HSE06": 0.99, "DD-PBE0": 0.99, "HISS": 1.14, "HSE06, relaxed": 0.99}, "its_range_across_methods": {"eV": 0.2, "percent_of_their_mean": 20}, "that_barrier_plus_the_lowest_site's_formation_energy_eV": {"r²SCAN": -0.42, "HSE06": -0.46, "DD-PBE0": -0.15, "HISS": -0.15, "HSE06, relaxed": -0.44}, "level_(+1/−1)_between_the_lowest_forms,_with_H⁻_alone_at_−1,_from_the_conduction_edge_eV": {"r²SCAN": 1.3, "HSE06": 1.27, "DD-PBE0": 0.95, "HISS": 0.95, "HSE06, relaxed": 1.23}, "that_level_with_the_lower_of_H⁻_and_a_hydroxyl_beside_two_trapped_electrons_eV": {"r²SCAN": 1.13, "HSE06": 1.05, "DD-PBE0": 0.74, "HISS": 0.79, "HSE06, relaxed": 1.02}, "methods_agree_on_that_one's_sign": true, "note_on_it": "In r²SCAN it rests on a shallow trap, whose electrons the band may take in a larger cell.", "diffusivity": {"100 °C": {"log10_of_D_in_cm²/s": {"r²SCAN": -14.5, "HSE06": -14.8, "DD-PBE0": -14.8, "HISS": -16.7, "HSE06, relaxed": -14.7}, "range_in_decades": 2.2, "log10_of_D_at_the_edge": "the same", "proton's_over_deuteron's_in_r²SCAN": 1.1}, "200 °C": {"log10_of_D_in_cm²/s": {"r²SCAN": -11.8, "HSE06": -12.2, "DD-PBE0": -12.2, "HISS": -13.7, "HSE06, relaxed": -12.2}, "range_in_decades": 1.9, "log10_of_D_at_the_edge": "the same", "proton's_over_deuteron's_in_r²SCAN": 1.1}, "300 °C": {"log10_of_D_in_cm²/s": {"r²SCAN": -10.0, "HSE06": -10.5, "DD-PBE0": -10.5, "HISS": -11.7, "HSE06, relaxed": -10.5}, "range_in_decades": 1.6, "log10_of_D_at_the_edge": "the same", "proton's_over_deuteron's_in_r²SCAN": 1.3}, "400 °C": {"log10_of_D_in_cm²/s": {"r²SCAN": -8.9, "HSE06": -9.4, "DD-PBE0": -9.4, "HISS": -10.3, "HSE06, relaxed": -9.4}, "range_in_decades": 1.4, "log10_of_D_at_the_edge": "the same", "proton's_over_deuteron's_in_r²SCAN": 1.3}}, "Arrhenius_fit_of_D": {"activation_energy_eV": {"r²SCAN": 0.93, "HSE06": 0.9, "DD-PBE0": 0.9, "HISS": 1.06, "HSE06, relaxed": 0.89}, "log10_of_D0_in_cm²/s": {"r²SCAN": -1.9, "HSE06": -2.6, "DD-PBE0": -2.6, "HISS": -2.4, "HSE06, relaxed": -2.7}}, "notes": ["In the search, the defect was undone at 47 minima of charge +1, and the film gained under 0.05 eV at each.", "Of the minima that held D down, 1 was converged and kept.", "At 2 of the converged sites and tops the run in relaxed HSE06 failed or moved away, so the HSE06 single point stands in, plus the others' mean change on relaxing."], "run_times": ["rough r²SCAN relaxations of a search, in our DFT code, 53 runs (145 atoms): 27 to 205 s each on 4 vCPUs (AMD EPYC, Intel Xeon).", "rough r²SCAN searches for saddles, from guesses or nudged elastic bands, with their descents, in our DFT code, 361 runs (146 atoms): 70 to 3,049 s each on 4 vCPUs (AMD EPYC, Intel Xeon).", "r²SCAN relaxation and single point, in our DFT code, 11 runs (146 atoms): 134 to 880 s each on 8 vCPUs (AMD EPYC, Intel Xeon).", "single points in HSE06, DD-PBE0, HISS, with the search for lower states, in our DFT code, 21 runs (146 atoms): 36 to 78 s each on one H100.", "HSE06 relaxation and single point, in our DFT code, 11 runs (146 atoms): 20 to 36 s each on one H100.", "the whole cell's rough r²SCAN force constants, by finite differences, in our DFT code, 13 runs (146 atoms): 106 to 186 s each on one H100.", "r²SCAN saddle search and single point, in our DFT code, 10 runs (146 atoms): 332 to 887 s each on 8 vCPUs (Intel Xeon).", "HSE06 saddle search and single point, in our DFT code, 9 runs (146 atoms): 28 to 51 s each on one H100.", "the whole cell's rough r²SCAN force constants, by finite differences, in our DFT code, 5 runs (146 atoms): 1,478 to 2,427 s each on 16 vCPUs (AMD EPYC, Intel Xeon).", "the molecule H₂ in each method, in our DFT code (2 atoms): 42 s on one H200."]}